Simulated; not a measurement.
{"material": "monolayer SnO on Ta₂Se", "family": "contacts to monolayer semiconductors", "design": {"channel": "SnO", "contact": "Ta2Se", "face": null}, "system": "monolayer SnO on Ta₂Se", "channel": "SnO", "contact": "Ta₂Se", "contact_structure": "tetragonal", "contact_face": "(001)", "method": "One unstrained sheet on a slab of the contact, relaxed in r²SCAN+rVV10 by our DFT code, with 0.1 eV of Gaussian smearing, from a structure that the learned potential PET-MAD had chosen and relaxed. The free sheet's HSE06 band edges, with spin–orbit shifts from r²SCAN in VASP, are placed by the electrostatic potential at the sheet's innermost atoms. The values are the cells' weighted mean.", "check_against_measurements": {"summary": "Against published spectra of 18 monolayers on clean conductors (such as those of Bruix et al.), hole barriers were 0.20 eV off (root mean square, and 0.64 at worst), and the change from one channel to another 0.13 eV off, while three monolayer transistors' electron barriers (Xing et al. and Liu et al.) were 0.16 to 0.63 eV under the calculated ones. The change from one contact to another is much less sure: in those spectra it was 0.23 eV off, no better than predicting no change (0.20), and in devices, mostly of thicker flakes that were calculated as one sheet, it was 0.34 eV off against 0.42, a gain that rests on one laboratory's series, with only 5 of 14 large calculated changes measured at half their size or more. One more measured contact gave no result, as its relaxation didn't settle. A later comparison, with one spectrum each of MoSSe, WSSe, PtTe₂, phosphorene, arsenene and PbI₂ (such as that of Sakano et al.), was worse: their hole barriers were 0.38 eV off (0.73 for phosphorene), and a change of channel 0.41 eV, against 0.73 for predicting none. Beyond those, only the dichalcogenides of Mo and W, PtSe₂, InSe and GaSe were compared. The other properties, the metallic compounds and most of the other contacts weren't.", "properties": {"electron barrier": {"bar": "missed, with an error of 0.23 eV in a change of contact in spectra, against 0.20 for predicting no change, though it met the bar in devices and, over all the spectra, for a change of channel", "least_change_taken_as_resolved": "0.45 eV"}, "hole barrier": {"bar": "missed, with an error of 0.23 eV in a change of contact in spectra, against 0.20 for predicting no change, though it met the bar in devices and, over all the spectra, for a change of channel", "least_change_taken_as_resolved": "0.45 eV"}}, "failed": {"a barrier's change between two contacts, against spectra": "an error in a change of 0.23 eV, against a bar of 0.40 and 0.20 for predicting no change, though it beat that against devices"}}, "limits": "This is an ideal, clean and static contact to an undoped sheet, unlike a metal that is evaporated straight onto one. The free sheet's edges are moved rigidly, which leaves out the contact's screening of the gap and the mixing of their states. Barriers read from transistors can be far lower. Only pure Fe, Co and Ni have spin, and no charge density wave is looked for, though a contact's free top layer can relax into one. The sheet can shift one thin slab's work function by up to about 0.3 eV.", "definitions": "The electron barrier is the sheet's conduction edge less the Fermi level, and the hole barrier the Fermi level less its valence edge. The spacing is between the two facing planes of atoms. The work of separation parts the two without letting either relax.", "free_sheet": {"structure": "litharge type", "lattice_A": [3.755, 3.755], "ionisation_energy_eV": 6.131, "electron_affinity_eV": 2.143}, "values": {"electron_barrier_eV": 1.612, "hole_barrier_eV": 2.376, "work_function_of_slab_underside_eV": 3.724, "vacuum_level_change_on_adding_sheet_eV": 0.067, "rigid_work_of_separation_J_per_m2": 0.263, "spacing_between_outer_planes_A": 3.56}, "cells": [{"contact_thickness": "1 layer", "contact_strains": [-0.0028, -0.0028], "area_A2": 56.4, "weight": 1, "values": {"electron_barrier_eV": 1.612, "hole_barrier_eV": 2.376, "work_function_of_slab_underside_eV": 3.724, "vacuum_level_change_on_adding_sheet_eV": 0.067, "rigid_work_of_separation_J_per_m2": 0.263, "spacing_between_outer_planes_A": 3.56}, "largest_force_eV_per_A": 0.006, "structure_from_learned_potential": {"cell_A": [[7.51, 0.0, 0.0], [0.0, 7.51, 0.0], [0.0, 0.0, 27.168]], "symbols": ["Sn", "Sn", "O", "O", "Sn", "Sn", "O", "O", "Sn", "Sn", "O", "O", "Sn", "Sn", "O", "O", "Se", "Se", "Se", "Se", "Se", "Ta", "Ta", "Ta", "Ta", "Ta", "Ta", "Ta", "Ta", "Ta", "Ta", "Ta", "Ta", "Ta", "Ta", "Ta", "Ta", "Ta", "Ta", "Ta", "Ta", "Se", "Se", "Se", "Se", "Se"], "positions_A": [[5.945, -0.733, 20.163], [7.821, 1.148, 17.81], [5.946, 1.146, 18.983], [7.82, -0.731, 18.978], [5.945, 3.02, 20.168], [7.818, 4.896, 17.812], [5.94, 4.899, 18.989], [7.821, 3.024, 18.987], [9.699, -0.734, 20.158], [11.581, 1.146, 17.812], [9.699, 1.145, 18.979], [11.577, -0.734, 18.979], [9.699, 3.021, 20.164], [11.579, 4.895, 17.812], [9.697, 4.9, 18.979], [11.576, 3.02, 18.987], [6.01, 3.012, 14.226], [3.003, 1.511, 14.205], [-0.001, 0.007, 14.202], [4.51, 6.017, 14.206], [1.506, 4.514, 14.207], [0.749, 2.261, 12.985], [5.258, 0.761, 12.985], [2.256, 6.765, 12.986], [6.76, 5.258, 12.981], [3.761, 3.761, 12.985], [6.008, 3.003, 11.37], [3.001, 1.502, 11.362], [0.0, -0.002, 11.361], [4.506, 6.01, 11.363], [1.505, 4.506, 11.362], [0.751, 2.253, 9.832], [5.257, 0.751, 9.832], [2.253, 6.759, 9.832], [6.759, 5.257, 9.832], [3.755, 3.755, 9.832], [6.008, 3.004, 8.217], [3.004, 1.502, 8.217], [0.0, 0.0, 8.217], [4.506, 6.008, 8.217], [1.502, 4.506, 8.217], [0.751, 2.253, 7.0], [5.257, 0.751, 7.0], [2.253, 6.759, 7.0], [6.759, 5.257, 7.0], [3.755, 3.755, 7.0]]}, "structure_after_dft": {"cell_A": [[7.51, 0.0, 0.0], [0.0, 7.51, 0.0], [0.0, 0.0, 27.168]], "symbols": ["Sn", "Sn", "O", "O", "Sn", "Sn", "O", "O", "Sn", "Sn", "O", "O", "Sn", "Sn", "O", "O", "Se", "Se", "Se", "Se", "Se", "Ta", "Ta", "Ta", "Ta", "Ta", "Ta", "Ta", "Ta", "Ta", "Ta", "Ta", "Ta", "Ta", "Ta", "Ta", "Ta", "Ta", "Ta", "Ta", "Ta", "Se", "Se", "Se", "Se", "Se"], "positions_A": [[5.945, -0.736, 20.142], [7.824, 1.159, 17.793], [5.95, 1.144, 18.978], [7.82, -0.732, 18.958], [5.945, 3.021, 20.153], [7.806, 4.9, 17.79], [5.939, 4.895, 18.974], [7.819, 3.026, 18.975], [9.698, -0.736, 20.131], [11.594, 1.139, 17.794], [9.702, 1.144, 18.959], [11.579, -0.739, 18.96], [9.698, 3.02, 20.142], [11.573, 4.881, 17.792], [9.695, 4.895, 18.959], [11.579, 3.014, 18.977], [6.008, 3.003, 14.257], [2.996, 1.504, 14.225], [-0.002, -0.007, 14.226], [4.508, 6.016, 14.227], [1.51, 4.504, 14.228], [0.746, 2.253, 13.005], [5.256, 0.756, 13.006], [2.253, 6.759, 13.006], [6.759, 5.252, 13.005], [3.759, 3.755, 13.005], [6.008, 3.004, 11.385], [3.003, 1.503, 11.378], [-0.001, -0.001, 11.379], [4.506, 6.008, 11.379], [1.502, 4.505, 11.379], [0.751, 2.253, 9.846], [5.257, 0.751, 9.846], [2.253, 6.759, 9.846], [6.759, 5.257, 9.846], [3.755, 3.755, 9.846], [6.008, 3.004, 8.222], [3.004, 1.502, 8.222], [0.0, 0.0, 8.222], [4.506, 6.008, 8.222], [1.502, 4.506, 8.222], [0.751, 2.253, 6.995], [5.257, 0.751, 6.995], [2.253, 6.759, 6.995], [6.759, 5.257, 6.995], [3.755, 3.755, 6.995]]}}], "run_times": ["starting structure from the learned potential PET-MAD (46 atoms): 21 s on 16 vCPUs (AMD EPYC).", "r²SCAN+rVV10 relaxation in our DFT code (46 atoms): 232 s on 16 vCPUs (Intel Xeon).", "r²SCAN+rVV10 single point in our DFT code (46 atoms): 72 s on 16 vCPUs (AMD EPYC).", "r²SCAN+rVV10 single points on the whole and its two parts in our DFT code (46 atoms): 77 s on 16 vCPUs (Intel Xeon)."]}